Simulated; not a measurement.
{"material": "amorphous SiO₂/largely crystalline HfO₂ with an oxide layer of Sn, at 3.6×10¹⁴ cations/cm²", "family": "thinner and thicker dipole layers between amorphous silica and largely crystalline hafnia", "design": {"dopant": "Sn", "codopant": null, "share": 50, "cations": 4}, "added_cations_1e14_per_cm2": {"Sn": 3.63}, "method": "Learned potentials made this structure. NEP89 quenched the two films, and PET-MAD relaxed them, and then, with every mass set to 25 u, melted the middle of the stack at 5000 K, held it at 3200 K for 4.5 ps, cooled it to 1400 K in 9 ps and then to 100 K, and relaxed it. r²SCAN at 500 eV (PAW, Γ point, dipole correction) then relaxed it for up to 12 steps, towards 0.12 eV/Å. Atoms tagged 0 stayed where the potentials put them, and those tagged 2 moved as one body. The undoped stacks' and crystalline oxides' values were calculated beforehand in the DFT code, with the same PAW files. A threshold shift is the vacuum step of a blank, which is the same stack with a layer of HfO₂, less this stack's. The blank's layer has as many cations as this one. What HSE06 adds to the blank is taken from a blank with eight. No cell was tested for whether bonds still join the silica to the hafnia.", "check_against_measurements": "At this dose the method failed its check. With La, Al and Y, mean shifts from the blank were 0.165 V off, where predicting no shift gives 0.166, though the three came out in the measured order. From the stack with no layer, which wasn't the check's zero, they were 0.05 V off. The measured values were interpolated or scaled from other doses, and the other elements and quantities are unchecked at this one. No measured shift was compared for Sn.", "limits": "There is no silicon channel, gate metal or fixed charge, and the layer was put at the interface by hand. The potentials have no explicit long-range electrostatics. PET-MAD's energies favour large dipoles more than r²SCAN's do, so it probably exaggerates differences between layers. The slab's free faces can set its gap. The melt's height is fixed by an assumed volume for each oxide, which the added thickness mostly repeats.", "note": "This is one small glass. Its step scatters from glass to glass by 0.6 to 1.2 V, depending on the layer, so only the mean of many is a prediction. A state's shares are as the DFT code divides it among the atoms, and another division would give other shares.", "zero_of_the_shifts": "The blank only adds HfO₂ to HfO₂, which should shift nothing, yet its vacuum step lies 0.21 ± 0.05 V from that of the stack with no layer, for an unknown cause. So the zero of these shifts is unsure by about that much, and those from the blank were mostly more negative than the measured ones. This layer's mean shift is negative from the blank and positive from the stack with no layer, so the calculation doesn't show which way it moves a threshold.", "threshold_shift_of_all_cells_V": {"mean": -0.082, "standard_error": 0.066, "cells": 118, "mean_from_the_stack_with_no_layer": 0.111}, "r2SCAN": {"vacuum_step_hafnia_less_silica_eV": -2.216, "slab_gap_eV": 2.002, "highest_filled_state_shares": {"O": 0.97, "Si": 0.02, "Hf": 0.0, "Sn": 0.01}, "lowest_empty_state_shares": {"O": 0.57, "Si": 0.03, "Hf": 0.04, "Sn": 0.35}, "threshold_shift_V": 0.645, "largest_force_left_eV_per_angstrom": 0.051, "dopants": {"Sn": {"effective_coordination_number": 4.82, "oxygen_bond_angstrom": 2.029, "share_of_its_oxygens_on_Si": 0.56, "share_of_its_oxygens_on_Hf": 0.44}}, "Si_O_Si_bridges": 42, "oxygens_on_one_Si": 12, "O_O_bonds": 0}, "structure_from_the_learned_potentials": {"cell_angstrom": [10.5, 10.5, 28.0], "elements": "O O O O O Si Si O O O O O O O Si O O Si O O O Si Si Si Si O O Si O O O Si O Si O O O O O O O Si O O O Si O Si O O Si Si O O Si O Si O O Si Si O O O Si O Si O O Si O Si Hf Hf Hf Hf Hf O O O O Hf O O Hf O Hf Hf Hf O O O O Hf O Hf O O O O O O O O O O O O O O O Hf Hf O Hf O Hf O O O Hf O Hf O O O O Hf O Hf O Hf Hf Hf O O O O O O O O O Hf Sn O O O O O Sn Sn O O Sn O", "tags": "111011110011111000011110100010110000011011011000010000010010110001100001212121212122212122111222111222212211211212212212111122111111212212212211111111111111", "positions_angstrom": [[7.895, 5.976, 14.116], [2.403, 8.753, 11.013], [2.04, 4.737, 10.296], [6.349, 4.383, 5.948], [6.893, 8.956, 9.51], [5.544, 4.989, 15.299], [1.753, 4.065, 11.736], [7.742, 5.001, 11.386], [3.03, 7.819, 6.301], [0.044, 4.913, 8.679], [0.311, 4.568, 12.568], [6.282, 1.081, 13.994], [6.429, 9.685, 18.187], [8.007, 7.36, 11.726], [2.843, 9.347, 12.473], [4.617, 9.996, 6.469], [5.6, 1.878, 5.955], [1.66, 4.864, 8.735], [2.139, 3.711, 7.703], [2.738, 4.573, 12.894], [5.574, 6.598, 12.034], [6.916, 2.591, 13.953], [2.481, 9.35, 9.5], [7.954, 4.515, 6.213], [6.857, 6.37, 11.097], [3.749, 8.804, 8.65], [10.024, 2.492, 7.634], [2.183, 3.877, 6.082], [6.584, 2.966, 10.026], [4.959, 3.397, 8.028], [7.811, 10.292, 12.389], [7.77, 3.383, 11.0], [3.728, 3.622, 5.652], [8.817, 10.15, 6.349], [9.662, 0.844, 5.617], [1.021, 2.878, 5.487], [1.15, 9.013, 8.647], [5.721, 3.717, 14.304], [6.49, 6.421, 9.534], [2.187, 6.271, 8.14], [7.594, 2.75, 12.463], [2.968, 1.384, 10.946], [5.723, 0.973, 8.427], [9.64, 8.16, 9.826], [2.479, 0.474, 9.696], [6.803, 7.678, 8.5], [1.872, 5.429, 5.673], [10.202, 9.527, 9.131], [5.679, 7.827, 7.33], [3.422, 0.346, 12.136], [5.149, 3.364, 6.4], [10.038, 2.383, 6.006], [9.385, 9.998, 7.85], [8.171, 4.303, 7.828], [5.798, 0.552, 6.845], [4.216, 2.221, 10.347], [9.48, 3.697, 8.576], [8.848, 3.365, 5.466], [9.803, 0.098, 10.294], [4.233, 8.568, 7.135], [5.197, 7.476, 13.356], [9.118, 3.218, 10.103], [7.244, 10.468, 6.465], [8.555, 5.945, 5.696], [9.135, 7.288, 6.415], [1.859, 2.451, 11.494], [5.349, 2.355, 9.205], [8.223, 7.359, 7.774], [0.26, 7.228, 6.593], [1.817, 6.752, 6.628], [8.934, 8.699, 5.614], [7.013, 10.122, 13.767], [1.081, 1.182, 22.097], [2.704, 6.514, 17.054], [3.675, 2.933, 21.012], [10.362, 8.099, 18.381], [8.924, 6.432, 20.989], [6.522, 3.139, 18.408], [2.559, 4.681, 20.717], [9.328, 6.387, 18.933], [7.804, 4.683, 20.705], [5.34, 1.269, 18.336], [5.046, 2.937, 22.486], [7.488, 9.927, 22.522], [6.34, 1.181, 22.109], [9.178, 9.878, 18.78], [3.676, 6.434, 21.01], [8.075, 2.867, 17.049], [8.922, 9.932, 20.988], [2.232, 2.93, 22.534], [1.678, 4.72, 16.854], [9.359, 4.58, 16.895], [1.299, 8.346, 16.5], [6.341, 4.682, 22.106], [10.29, 2.932, 22.464], [1.085, 4.68, 22.099], [9.306, 1.189, 16.925], [6.791, 1.23, 16.92], [9.237, 2.916, 18.856], [5.085, 1.189, 20.527], [5.086, 8.183, 20.526], [7.489, 6.433, 22.52], [2.231, 6.433, 22.526], [3.949, 9.984, 18.915], [7.805, 8.182, 20.702], [10.332, 1.186, 20.508], [6.421, 6.562, 18.423], [1.212, 9.784, 18.673], [10.333, 8.186, 20.509], [5.23, 6.42, 14.608], [2.234, 2.988, 15.105], [6.342, 8.18, 22.104], [1.562, 4.682, 14.511], [7.489, 2.934, 22.522], [1.084, 8.184, 22.097], [2.453, 6.466, 14.975], [3.674, 9.936, 21.009], [5.045, 9.936, 22.481], [8.062, 2.855, 15.041], [2.23, 9.933, 22.53], [2.667, 9.934, 17.308], [3.912, 8.236, 16.948], [8.02, 10.087, 16.975], [3.883, 6.316, 18.806], [10.291, 6.434, 22.464], [5.045, 6.434, 22.486], [4.004, 2.987, 18.726], [5.255, 8.132, 18.486], [10.395, 6.112, 14.902], [2.619, 2.747, 17.028], [4.36, 4.846, 16.509], [5.443, 4.832, 18.388], [8.922, 2.933, 20.989], [0.124, 1.152, 18.435], [2.557, 1.185, 20.714], [10.333, 4.681, 20.511], [8.922, 7.968, 16.819], [2.56, 8.186, 20.716], [5.083, 4.687, 20.526], [1.254, 6.583, 18.448], [10.289, 9.938, 22.463], [7.804, 1.182, 20.711], [0.05, 7.698, 12.8], [0.155, 4.722, 18.438], [8.558, 6.164, 15.975], [7.946, 9.812, 15.043], [6.813, 5.01, 16.388], [6.086, 8.783, 13.664], [1.805, 9.548, 13.719], [1.229, 2.914, 18.557], [8.359, 9.24, 10.879], [1.052, 7.894, 14.505], [1.492, 1.046, 16.897], [3.762, 8.144, 13.07], [9.371, 6.132, 12.811], [3.973, 1.088, 16.903]]}, "structure_after_r2SCAN": {"cell_angstrom": [10.5, 10.5, 28.0], "elements": "O O O O O Si Si O O O O O O O Si O O Si O O O Si Si Si Si O O Si O O O Si O Si O O O O O O O Si O O O Si O Si O O Si Si O O Si O Si O O Si Si O O O Si O Si O O Si O Si Hf Hf Hf Hf Hf O O O O Hf O O Hf O Hf Hf Hf O O O O Hf O Hf O O O O O O O O O O O O O O O Hf Hf O Hf O Hf O O O Hf O Hf O O O O Hf O Hf O Hf Hf Hf O O O O O O O O O Hf Sn O O O O O Sn Sn O O Sn O", "tags": "111011110011111000011110100010110000011011011000010000010010110001100001212121212122212122111222111222212211211212212212111122111111212212212211111111111111", "positions_angstrom": [[7.992, 5.817, 14.042], [2.394, 8.694, 10.99], [2.076, 4.681, 10.271], [6.349, 4.383, 5.948], [6.872, 8.939, 9.518], [5.634, 4.815, 15.164], [1.771, 3.966, 11.675], [7.798, 4.927, 11.359], [3.03, 7.819, 6.301], [0.044, 4.913, 8.679], [0.322, 4.415, 12.488], [6.298, 0.934, 13.968], [6.608, 9.405, 18.024], [8.044, 7.283, 11.699], [2.864, 9.251, 12.445], [4.617, 9.996, 6.469], [5.6, 1.878, 5.955], [1.66, 4.864, 8.735], [2.139, 3.711, 7.703], [2.769, 4.471, 12.822], [5.606, 6.494, 11.983], [6.966, 2.421, 13.851], [2.48, 9.326, 9.492], [7.954, 4.515, 6.213], [6.898, 6.298, 11.058], [3.749, 8.804, 8.65], [10.024, 2.492, 7.634], [2.183, 3.877, 6.082], [6.6, 2.98, 9.979], [4.959, 3.397, 8.028], [7.717, 10.203, 12.3], [7.801, 3.307, 10.953], [3.728, 3.622, 5.652], [8.817, 10.15, 6.349], [9.662, 0.844, 5.617], [1.021, 2.878, 5.487], [1.15, 9.013, 8.647], [5.792, 3.564, 14.154], [6.527, 6.388, 9.506], [2.187, 6.271, 8.14], [7.632, 2.597, 12.371], [3.017, 1.313, 10.952], [5.723, 0.973, 8.427], [9.656, 8.129, 9.793], [2.509, 0.44, 9.693], [6.803, 7.678, 8.5], [1.872, 5.429, 5.673], [10.202, 9.527, 9.131], [5.679, 7.827, 7.33], [3.447, 0.254, 12.136], [5.149, 3.364, 6.4], [10.038, 2.383, 6.006], [9.385, 9.998, 7.85], [8.171, 4.303, 7.828], [5.798, 0.552, 6.845], [4.262, 2.17, 10.378], [9.48, 3.697, 8.576], [8.848, 3.365, 5.466], [9.802, 0.062, 10.317], [4.233, 8.568, 7.135], [5.205, 7.346, 13.307], [9.156, 3.159, 10.083], [7.244, 10.468, 6.465], [8.555, 5.945, 5.696], [9.135, 7.288, 6.415], [1.878, 2.358, 11.463], [5.35, 2.35, 9.198], [8.223, 7.359, 7.774], [0.26, 7.228, 6.593], [1.817, 6.752, 6.628], [8.934, 8.699, 5.614], [7.016, 9.977, 13.712], [1.286, 0.914, 21.922], [2.861, 6.257, 16.923], [3.88, 2.665, 20.838], [10.546, 7.852, 18.212], [9.128, 6.165, 20.814], [6.696, 2.893, 18.248], [2.764, 4.413, 20.542], [9.5, 6.128, 18.736], [8.009, 4.416, 20.53], [5.49, 1.01, 18.171], [5.251, 2.669, 22.311], [7.693, 9.659, 22.348], [6.545, 0.913, 21.934], [9.373, 9.627, 18.618], [3.881, 6.166, 20.835], [8.239, 2.582, 16.912], [9.126, 9.664, 20.813], [2.437, 2.662, 22.359], [1.806, 4.479, 16.707], [9.485, 4.315, 16.74], [1.419, 8.106, 16.398], [6.546, 4.414, 21.931], [10.495, 2.664, 22.289], [1.29, 4.412, 21.924], [9.473, 0.928, 16.752], [6.953, 0.963, 16.79], [9.426, 2.649, 18.692], [5.29, 0.921, 20.352], [5.291, 7.915, 20.351], [7.694, 6.165, 22.345], [2.436, 6.165, 22.351], [4.138, 9.734, 18.737], [8.01, 7.914, 20.527], [10.538, 0.918, 20.333], [6.598, 6.311, 18.273], [1.41, 9.545, 18.532], [10.538, 7.918, 20.334], [5.288, 6.262, 14.534], [2.318, 2.76, 14.945], [6.547, 7.912, 21.929], [1.613, 4.474, 14.433], [7.694, 2.666, 22.347], [1.289, 7.916, 21.922], [2.551, 6.248, 14.861], [3.879, 9.668, 20.834], [5.25, 9.668, 22.306], [8.129, 2.667, 14.921], [2.435, 9.665, 22.355], [2.833, 9.681, 17.141], [4.058, 7.975, 16.791], [8.189, 9.824, 16.828], [4.066, 6.059, 18.647], [10.496, 6.166, 22.289], [5.25, 6.166, 22.311], [4.181, 2.726, 18.556], [5.428, 7.87, 18.313], [10.488, 5.924, 14.84], [2.777, 2.482, 16.836], [4.463, 4.595, 16.366], [5.613, 4.576, 18.218], [9.127, 2.665, 20.814], [0.306, 0.891, 18.257], [2.762, 0.917, 20.539], [10.538, 4.413, 20.336], [9.054, 7.755, 16.674], [2.765, 7.918, 20.541], [5.288, 4.419, 20.352], [1.428, 6.327, 18.32], [10.494, 9.67, 22.288], [8.009, 0.914, 20.536], [0.137, 7.502, 12.713], [0.319, 4.46, 18.264], [8.67, 5.929, 15.891], [8.045, 9.617, 14.895], [6.899, 4.824, 16.247], [6.068, 8.656, 13.662], [1.828, 9.391, 13.703], [1.408, 2.651, 18.374], [8.368, 9.173, 10.841], [1.154, 7.668, 14.405], [1.655, 0.78, 16.716], [3.77, 8.011, 13.012], [9.41, 5.985, 12.695], [4.14, 0.833, 16.724]]}, "run_times": ["melt and quench of 2 cells with the learned potential PET-MAD, 64 runs (156 atoms): 2,024 to 5,084 s each on 4 vCPUs (AMD EPYC, Intel Xeon).", "r²SCAN relaxation, 128 runs (156 atoms): 91 to 918 s each on 16 vCPUs (AMD EPYC, Intel Xeon).", "HSE06 single point, 4 runs (156 atoms): 401 to 711 s each on 16 vCPUs (AMD EPYC, Intel Xeon)."]}